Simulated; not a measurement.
{"formula": "NdMn4Al8", "space_group": "I4/mmm", "property": "plasma frequency and Fermi velocity", "method": {"name": "r²SCAN", "program": "Our DFT code and BoltzTraP2 26.3.1", "known_error": "In our tests on 28 metals, its plasma frequencies missed the measured ones by 13% in the median and were mostly too high, most of all in the magnets Fe and FeSn, at 1.7 and 2.6 times the measured."}, "notes": ["BoltzTraP2 interpolated the bands from 150 irreducible k-points. The sums over the Fermi surface are at 300 K, without spin–orbit coupling. The plasma frequency is Drude's, unscreened. All electrons are taken to have one mean free path λ, which isn't calculated. Correlations that make electrons heavier are left out.", "These are the figures of the magnetic order that is given, and can change much with that order.", "The remaining notes are on the crystal's structure and ground state.", "Nd is calculated as trivalent, with its 4f electrons held in the core, so their moment and levels are left out. Its PAW file is pslibrary's, regenerated with an added f projector that was set by agreement with VASP.", "A non-collinear magnetic order, of which none was calculated, may be lower.", "r²SCAN can give a metal moments that are too large, or that the real one lacks, and can choose the wrong order."], "caution": "The crystal's structure or ground state is in some doubt; see the notes after the results.", "values": {"plasma_frequency_eV": 2.5, "rms_fermi_velocity_1e5_m_per_s": 3.46, "resistivity_times_mean_free_path_1e-16_ohm_m2": 28.7, "lowest_plasma_frequency_eV": 2.31, "highest_plasma_frequency_eV": 2.84, "resistivity_times_mean_free_path_along_best_axis_1e-16_ohm_m2": 22.1, "resistivity_times_mean_free_path_along_worst_axis_1e-16_ohm_m2": 33.6}, "structure": {"cell": {"a": 8.976, "c": 5.118}, "sites": [["Nd", "2a", 0, 0, 0], ["Mn", "8f", 0.25, 0.25, 0.25], ["Al", "8i", 0.3444, 0, 0], ["Al", "8j", 0.2762, 0.5, 0]], "relaxed_in": "r²SCAN", "starting_structure": "a calculated one from the Materials Project"}, "ground_state": {"method": "r²SCAN", "program": "our DFT code", "energy_above_hull_meV_per_atom": 9, "magnetic_order_without_4f_moments": "antiferromagnetic"}, "notes_on_the_results": {"notes": ["The plasma frequency is 2.31 eV in the ab plane and 2.84 along c, with a root mean square of 2.50. On their own k-mesh, these sums have 0.32 states per eV and atom at the Fermi level.", "The resistivity times λ is 33.6 × 10⁻¹⁶ Ω m² in the ab plane and 22.1 along c, with a harmonic mean of 28.7.", "The remaining notes are on the crystal's structure and ground state.", "Against the structure on which the magnetic orders were first compared, the lowest one's relaxation strains the crystal by up to 2.0% and shifts atoms by up to 0.04 Å."]}, "run_times": {"this_property": ["Our DFT code, r²SCAN single point with band energies, 2 runs (26 atoms, 324 k-points, spin-polarised): 1.8 min (bands at 30 k-points) and 3.5 min (bands at 64 k-points) on 4 vCPUs (Intel Xeon).", "Our DFT code, r²SCAN single point with band energies, 2 runs (26 atoms, 324 k-points, bands at 320 k-points, spin-polarised): 98 s to 2.9 min each on 16 vCPUs.", "Our DFT code, r²SCAN single point with band energies (26 atoms, 324 k-points, bands at 150 k-points, spin-polarised): 4 s on one H100 GPU.", "BoltzTraP2, band interpolation and Boltzmann transport, 3 runs (26 atoms): from 3 s (22 bands, 30 irreducible k-points) to 3 s (20 bands, 150 irreducible k-points) on 4 vCPUs (AMD EPYC), summing to 9 s.", "Together these used 93 vCPU-minutes and 4 s of an H100."]}}